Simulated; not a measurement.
{"material": "amorphous Ti₀.₆Sc₀.₄O₁.₈ on InAs", "family": "amorphous insulators on silicon, germanium and other cubic channels", "design": {"channel": "InAs", "host": "Ti", "guest": "Sc", "share": 0.4, "nitrogen": 0}, "what": "one periodic stack of amorphous Ti₀.₆Sc₀.₄O₁.₈ and InAs(001), with two interfaces", "formula": "In48Sc22Ti33As40O111", "method": "A stack is periodic, with two abrupt interfaces on InAs(001), and has no native oxide, interlayer, hydrogen or fixed charge. Both of the channel's faces end in In. The insulator has just enough extra anions to take the electrons of the faces' cut bonds. The insulator was melted and quenched between the faces by the learned potential PET-MAD, with every mass set to 25 u, under restraints that keep the channel whole, its back bonds free of anions, the anions apart and the film unpolarised. Then r²SCAN relaxed it for up to about eight steps at one k-point, with the channel's inner planes held, and lined up the two sides by the potentials at their atoms. The insulator's edges are medians over 6 cells of the glass alone, which PET-MAD quenched and r²SCAN relaxed. They are from PBE0 with 1/ε∞ of exact exchange, in one snapshot of PET-MAD's zero-point and 300 K vibrations. The channel's edges are HSE06's at r²SCAN's lattice, with the valence edge raised as spin–orbit coupling raises r²SCAN's. The code is our DFT code, but for the channel's lattice and spin–orbit shift and the glass's ε∞, which are VASP's.", "check_against_measurements": {"summary": "This method failed its check, against internal photoemission from one group on 12 channels and photoemission from seven groups on silicon. Between channels, a change in the insulator's conduction edge over the channel's valence edge was 0.68 eV off (root mean square), where 0.5 was allowed and predicting no change gives 0.70. A change of insulator was 0.69 eV off for electrons, against 0.64, and 0.87 for holes, against 0.92. Without silica, both were about twice as far off as predicting no change. Against internal photoemission, the conduction edges of insulators other than silica lay 0.5 eV too low on silicon, on average, and 0.5 eV too high on germanium. Barriers for holes were 0.7 eV too high on average, and Al₂O₃'s and HfO₂'s on silicon 0.9 to 2.3 eV too high. Nine of the alloy channels weren't compared, SiGe among them. The channel's gap, which the barrier for electrons subtracts, is unchecked, as are the density, the permittivity and the bonds.", "properties": {}}, "caveats": ["The potential feels no long-range field, and it sets where the ions near the interface end up, and so the interface's dipole. Melting eight pairs again in r²SCAN moved their mean barriers by up to 0.7 eV, and the standard errors leave that out.", "A stack has a gap if r²SCAN gives it over 0.3 eV at its one k-point. The others are averaged in, and the mean is unsound if they are the majority.", "By our own rule, a cell is partly crystallised if its cations' strongest Bragg peak is over half a perfect crystal's. Glassy ones have 0.15 to 0.4 of it, and some lie between.", "The hybrid's gaps of these glasses can miss those of real films by about 2 eV either way. Silica's is 9.9 eV against a measured 8.9 (Afanas'ev and Stesmans, 2000)."], "this_stack": {"electron_barrier_ev": 2.028, "hole_barrier_ev": 2.684, "r2scan_gap_at_one_k_point_ev": 1.241}, "mean_of_all_stacks": {"electron_barrier_ev": 2.243, "hole_barrier_ev": 2.469, "percent_with_a_gap": 100.0}, "partly_crystallised": false, "strongest_bragg_peak_of_the_cations": 0.229, "mean_atom_of_the_channel_faces": {"bonds_to_insulator_anions": 2.562, "bonds_to_insulator_cations": 0.438, "bonds_along_the_face": 0.0, "share_with_under_four_bonds": 0.0}, "largest_force_left_ev_angstrom": 0.25, "quench_ps": 13.8, "structure_from_learned_potential": {"lattice_angstrom": [[12.219, 0.0, 0.0], [0.0, 12.219, 0.0], [0.0, 0.0, 33.607]], "sites_fractional": [["In", 0.0279, 0.0066, 0.4569], ["In", 0.2279, 0.2472, 0.4516], ["In", 0.0303, 0.5032, 0.4603], ["In", 0.2526, 0.735, 0.4625], ["In", 0.512, 0.0104, 0.4592], ["In", 0.7242, 0.2236, 0.458], ["In", 0.5166, 0.5151, 0.4475], ["In", 0.7785, 0.7569, 0.4548], ["As", 0.1199, 0.3772, 0.4042], ["As", 0.3696, 0.1193, 0.4123], ["As", 0.1371, 0.8669, 0.413], ["As", 0.3744, 0.6309, 0.4087], ["As", 0.6225, 0.3653, 0.4078], ["As", 0.8753, 0.1188, 0.4144], ["As", 0.6373, 0.8822, 0.4137], ["As", 0.8916, 0.6188, 0.4121], ["In", 0.9918, 0.2456, 0.3639], ["In", 0.2514, 0.997, 0.3644], ["In", 0.0023, 0.751, 0.365], ["In", 0.2527, 0.5017, 0.3628], ["In", 0.4913, 0.2452, 0.3643], ["In", 0.7538, 0.0012, 0.3643], ["In", 0.5069, 0.7574, 0.3659], ["In", 0.7526, 0.4997, 0.366], ["As", 0.125, 0.125, 0.3181], ["As", 0.375, 0.375, 0.3181], ["As", 0.125, 0.625, 0.3181], ["As", 0.375, 0.875, 0.3181], ["As", 0.625, 0.125, 0.3181], ["As", 0.875, 0.375, 0.3181], ["As", 0.625, 0.625, 0.3181], ["As", 0.875, 0.875, 0.3181], ["In", 0.0, 0.0, 0.2727], ["In", 0.25, 0.25, 0.2727], ["In", 0.0, 0.5, 0.2727], ["In", 0.25, 0.75, 0.2727], ["In", 0.5, 0.0, 0.2727], ["In", 0.75, 0.25, 0.2727], ["In", 0.5, 0.5, 0.2727], ["In", 0.75, 0.75, 0.2727], ["As", 0.125, 0.375, 0.2272], ["As", 0.375, 0.125, 0.2272], ["As", 0.125, 0.875, 0.2272], ["As", 0.375, 0.625, 0.2272], ["As", 0.625, 0.375, 0.2272], ["As", 0.875, 0.125, 0.2272], ["As", 0.625, 0.875, 0.2272], ["As", 0.875, 0.625, 0.2272], ["In", 0.0, 0.25, 0.1818], ["In", 0.25, 0.0, 0.1818], ["In", 0.0, 0.75, 0.1818], ["In", 0.25, 0.5, 0.1818], ["In", 0.5, 0.25, 0.1818], ["In", 0.75, 0.0, 0.1818], ["In", 0.5, 0.75, 0.1818], ["In", 0.75, 0.5, 0.1818], ["As", 0.125, 0.125, 0.1363], ["As", 0.375, 0.375, 0.1363], ["As", 0.125, 0.625, 0.1363], ["As", 0.375, 0.875, 0.1363], ["As", 0.625, 0.125, 0.1363], ["As", 0.875, 0.375, 0.1363], ["As", 0.625, 0.625, 0.1363], ["As", 0.875, 0.875, 0.1363], ["In", 0.0061, 0.9943, 0.0897], ["In", 0.241, 0.2588, 0.0904], ["In", 0.9954, 0.5063, 0.0884], ["In", 0.2452, 0.7546, 0.0873], ["In", 0.5008, 0.0007, 0.0912], ["In", 0.7445, 0.2541, 0.0922], ["In", 0.484, 0.5185, 0.0898], ["In", 0.7573, 0.7408, 0.0899], ["As", 0.1137, 0.3792, 0.04], ["As", 0.371, 0.1312, 0.0482], ["As", 0.1316, 0.8858, 0.0372], ["As", 0.3592, 0.6349, 0.0356], ["As", 0.6244, 0.395, 0.0498], ["As", 0.8682, 0.12, 0.0509], ["As", 0.6329, 0.8751, 0.0476], ["As", 0.8873, 0.6384, 0.0384], ["In", 0.9848, 0.2359, 0.0018], ["In", 0.2349, 0.0483, 0.9938], ["In", 0.0076, 0.7825, 0.9811], ["In", 0.2083, 0.5166, 0.9873], ["In", 0.4765, 0.2896, 0.012], ["In", 0.7598, 0.9942, 0.0011], ["In", 0.4877, 0.792, 0.0001], ["In", 0.7748, 0.4833, 0.0028], ["O", 0.8183, 0.755, 0.6186], ["Sc", 0.0374, 0.586, 0.912], ["Ti", 0.9921, 0.4655, 0.5696], ["O", 0.8678, 0.3358, 0.6873], ["O", 0.0527, 0.7374, 0.6679], ["O", 0.2387, 0.6649, 0.7157], ["Sc", 0.2779, 0.1639, 0.6048], ["O", 0.418, 0.158, 0.5677], ["O", 0.8619, 0.8925, 0.561], ["O", 0.3968, 0.5463, 0.9114], ["O", 0.4775, 0.8711, 0.8096], ["O", 0.1835, 0.2652, 0.5637], ["O", 0.5953, 0.8747, 0.5993], ["Sc", 0.758, 0.9164, 0.6057], ["Ti", 0.6118, 0.5644, 0.8278], ["Ti", 0.8199, 0.4732, 0.6982], ["Sc", 0.7902, 0.9707, 0.7222], ["Ti", 0.0451, 0.0863, 0.6131], ["O", 0.5381, 0.7436, 0.5362], ["Ti", 0.8457, 0.6896, 0.5693], ["Sc", 0.4885, 0.0182, 0.5867], ["O", 0.3265, 0.3211, 0.8913], ["O", 0.5308, 0.702, 0.6555], ["Ti", 0.9496, 0.8073, 0.774], ["O", 0.1088, 0.3563, 0.4957], ["O", 0.9241, 0.1763, 0.6308], ["Sc", 0.2345, 0.4541, 0.5149], ["Ti", 0.2388, 0.7794, 0.7445], ["O", 0.3207, 0.4694, 0.5657], ["Ti", 0.8785, 0.54, 0.8013], ["O", 0.339, 0.3283, 0.4913], ["O", 0.5252, 0.338, 0.5577], ["O", 0.3067, 0.7927, 0.6504], ["O", 0.5071, 0.2345, 0.9507], ["Sc", 0.1471, 0.616, 0.8137], ["O", 0.7309, 0.9168, 0.8513], ["O", 0.57, 0.1705, 0.4796], ["O", 0.1786, 0.0332, 0.5839], ["O", 0.8974, 0.5044, 0.9105], ["O", 0.671, 0.1041, 0.9624], ["O", 0.9569, 0.9765, 0.8787], ["O", 0.5699, 0.4431, 0.6202], ["O", 0.1261, 0.5098, 0.7524], ["Ti", 0.9613, 0.8511, 0.5261], ["O", 0.0039, 0.5405, 0.8258], ["Sc", 0.9878, 0.0223, 0.9378], ["O", 0.5328, 0.314, 0.7543], ["Sc", 0.1125, 0.5803, 0.6919], ["O", 0.6438, 0.6222, 0.5844], ["O", 0.934, 0.5028, 0.513], ["O", 0.0469, 0.2753, 0.7294], ["O", 0.3981, 0.8089, 0.7346], ["O", 0.1746, 0.4821, 0.9243], ["Ti", 0.8439, 0.1962, 0.5704], ["O", 0.1845, 0.8864, 0.7089], ["Sc", 0.6001, 0.1634, 0.7545], ["Ti", 0.4971, 0.0885, 0.6765], ["Ti", 0.7278, 0.72, 0.7474], ["O", 0.7825, 0.2311, 0.5218], ["Sc", 0.579, 0.9669, 0.844], ["O", 0.7554, 0.5054, 0.6482], ["O", 0.4586, 0.4818, 0.6962], ["O", 0.0863, 0.6315, 0.9684], ["O", 0.27, 0.7403, 0.8005], ["Ti", 0.2748, 0.6927, 0.6099], ["O", 0.0921, 0.8898, 0.9297], ["O", 0.5098, 0.978, 0.5237], ["O", 0.6633, 0.8563, 0.745], ["O", 0.7398, 0.2459, 0.7704], ["Ti", 0.2098, 0.8984, 0.5588], ["O", 0.9491, 0.3257, 0.5483], ["Sc", 0.7655, 0.1235, 0.6557], ["O", 0.4589, 0.0792, 0.7309], ["Sc", 0.6747, 0.3954, 0.771], ["O", 0.2142, 0.5822, 0.6347], ["Ti", 0.3618, 0.2582, 0.938], ["Ti", 0.7183, 0.4579, 0.5979], ["O", 0.9445, 0.8122, 0.8325], ["O", 0.8184, 0.3755, 0.4632], ["O", 0.4751, 0.6314, 0.8238], ["O", 0.4263, 0.7699, 0.8819], ["O", 0.8972, 0.9256, 0.9733], ["Sc", 0.5949, 0.5412, 0.6725], ["O", 0.8284, 0.3198, 0.9856], ["O", 0.859, 0.683, 0.779], ["O", 0.2445, 0.5162, 0.8414], ["O", 0.3877, 0.0677, 0.6379], ["O", 0.537, 0.7029, 0.9527], ["Ti", 0.8257, 0.3941, 0.5138], ["O", 0.3388, 0.1098, 0.9467], ["O", 0.4127, 0.6596, 0.5915], ["O", 0.7404, 0.3256, 0.9056], ["Sc", 0.8819, 0.7173, 0.673], ["O", 0.0927, 0.9207, 0.5217], ["O", 0.8621, 0.1149, 0.7113], ["O", 0.6463, 0.6305, 0.4652], ["O", 0.9409, 0.57, 0.6926], ["O", 0.4855, 0.2473, 0.6775], ["Ti", 0.431, 0.8472, 0.5213], ["Ti", 0.5131, 0.0675, 0.945], ["Ti", 0.6346, 0.6206, 0.5182], ["O", 0.0893, 0.1195, 0.9725], ["O", 0.8871, 0.9541, 0.7812], ["O", 0.6756, 0.4521, 0.7147], ["O", 0.0435, 0.9586, 0.6425], ["O", 0.2749, 0.7895, 0.5224], ["O", 0.5065, 0.9218, 0.6814], ["Ti", 0.7561, 0.4803, 0.9026], ["O", 0.7017, 0.5101, 0.9501], ["Ti", 0.1593, 0.376, 0.7333], ["O", 0.0847, 0.759, 0.7674], ["Sc", 0.4619, 0.2433, 0.5178], ["Sc", 0.5134, 0.9332, 0.7528], ["O", 0.6277, 0.591, 0.8833], ["O", 0.2996, 0.3298, 0.7365], ["Ti", 0.5503, 0.731, 0.5963], ["O", 0.9858, 0.1264, 0.5596], ["Ti", 0.7663, 0.2314, 0.9456], ["O", 0.5948, 0.0429, 0.793], ["Sc", 0.0214, 0.293, 0.6627], ["O", 0.7741, 0.5133, 0.8373], ["O", 0.8505, 0.4408, 0.7593], ["O", 0.1262, 0.5086, 0.5602], ["Ti", 0.2875, 0.4671, 0.8886], ["Ti", 0.0289, 0.8163, 0.8871], ["O", 0.7663, 0.7108, 0.5223], ["O", 0.4105, 0.8554, 0.4688], ["Sc", 0.4747, 0.4912, 0.5677], ["O", 0.9784, 0.7137, 0.5485], ["O", 0.3329, 0.3495, 0.9794], ["O", 0.115, 0.1406, 0.4857], ["O", 0.7339, 0.6577, 0.6995], ["O", 0.5881, 0.1222, 0.628], ["O", 0.8734, 0.8168, 0.7226], ["O", 0.0367, 0.3977, 0.6164], ["Ti", 0.8671, 0.9404, 0.8373], ["O", 0.1829, 0.5776, 0.4787], ["O", 0.1116, 0.6992, 0.8699], ["Ti", 0.1385, 0.8533, 0.6591], ["O", 0.4812, 0.9501, 0.9739], ["O", 0.6544, 0.09, 0.7037], ["O", 0.166, 0.8008, 0.5974], ["O", 0.5299, 0.0353, 0.8945], ["O", 0.9069, 0.8695, 0.4763], ["O", 0.7093, 0.4792, 0.5362], ["O", 0.8869, 0.1561, 0.9374], ["O", 0.7863, 0.9615, 0.661], ["O", 0.7691, 0.322, 0.5966], ["O", 0.1469, 0.4151, 0.6805], ["Sc", 0.8831, 0.2508, 0.7401], ["Sc", 0.2127, 0.4192, 0.609], ["Ti", 0.0782, 0.2352, 0.5292], ["O", 0.6572, 0.6184, 0.7768], ["Ti", 0.4015, 0.7538, 0.829], ["Ti", 0.4354, 0.7986, 0.6813], ["O", 0.3364, 0.3117, 0.6224], ["O", 0.9476, 0.7339, 0.9187], ["O", 0.5818, 0.4303, 0.8189], ["O", 0.1335, 0.1801, 0.6399], ["Sc", 0.4977, 0.2725, 0.6142], ["O", 0.8664, 0.5462, 0.5866], ["Ti", 0.5, 0.6526, 0.9065], ["O", 0.77, 0.0824, 0.5915], ["O", 0.3627, 0.9101, 0.571], ["O", 0.5026, 0.5352, 0.511], ["Ti", 0.4358, 0.3483, 0.7152]]}, "structure_after_r2scan": {"lattice_angstrom": [[12.219, 0.0, 0.0], [0.0, 12.219, 0.0], [0.0, 0.0, 33.607]], "sites_fractional": [["In", 0.0296, 0.0018, 0.4549], ["In", 0.2306, 0.244, 0.4504], ["In", 0.035, 0.4966, 0.4591], ["In", 0.2545, 0.7293, 0.4621], ["In", 0.5133, 0.003, 0.4587], ["In", 0.7238, 0.2146, 0.4567], ["In", 0.5149, 0.5073, 0.4469], ["In", 0.7777, 0.7501, 0.4555], ["As", 0.1227, 0.3734, 0.4029], ["As", 0.3711, 0.1141, 0.4121], ["As", 0.1384, 0.8612, 0.4121], ["As", 0.3763, 0.6276, 0.4083], ["As", 0.623, 0.3602, 0.4076], ["As", 0.8774, 0.1145, 0.4135], ["As", 0.6392, 0.8767, 0.4137], ["As", 0.8925, 0.6144, 0.4124], ["In", 0.9911, 0.2444, 0.3639], ["In", 0.2501, 0.9954, 0.3644], ["In", 0.0002, 0.7491, 0.3653], ["In", 0.2531, 0.5013, 0.3626], ["In", 0.4897, 0.2433, 0.3644], ["In", 0.7531, 0.9992, 0.3643], ["In", 0.5067, 0.7562, 0.3659], ["In", 0.7517, 0.4979, 0.3666], ["As", 0.125, 0.125, 0.3181], ["As", 0.375, 0.375, 0.3181], ["As", 0.125, 0.625, 0.3181], ["As", 0.375, 0.875, 0.3181], ["As", 0.625, 0.125, 0.3181], ["As", 0.875, 0.375, 0.3181], ["As", 0.625, 0.625, 0.3181], ["As", 0.875, 0.875, 0.3181], ["In", 0.0, 0.0, 0.2727], ["In", 0.25, 0.25, 0.2727], ["In", 0.0, 0.5, 0.2727], ["In", 0.25, 0.75, 0.2727], ["In", 0.5, 0.0, 0.2727], ["In", 0.75, 0.25, 0.2727], ["In", 0.5, 0.5, 0.2727], ["In", 0.75, 0.75, 0.2727], ["As", 0.125, 0.375, 0.2272], ["As", 0.375, 0.125, 0.2272], ["As", 0.125, 0.875, 0.2272], ["As", 0.375, 0.625, 0.2272], ["As", 0.625, 0.375, 0.2272], ["As", 0.875, 0.125, 0.2272], ["As", 0.625, 0.875, 0.2272], ["As", 0.875, 0.625, 0.2272], ["In", 0.0, 0.25, 0.1818], ["In", 0.25, 0.0, 0.1818], ["In", 0.0, 0.75, 0.1818], ["In", 0.25, 0.5, 0.1818], ["In", 0.5, 0.25, 0.1818], ["In", 0.75, 0.0, 0.1818], ["In", 0.5, 0.75, 0.1818], ["In", 0.75, 0.5, 0.1818], ["As", 0.125, 0.125, 0.1363], ["As", 0.375, 0.375, 0.1363], ["As", 0.125, 0.625, 0.1363], ["As", 0.375, 0.875, 0.1363], ["As", 0.625, 0.125, 0.1363], ["As", 0.875, 0.375, 0.1363], ["As", 0.625, 0.625, 0.1363], ["As", 0.875, 0.875, 0.1363], ["In", 0.0073, 0.9928, 0.0907], ["In", 0.2456, 0.2542, 0.0911], ["In", 0.9986, 0.5047, 0.0896], ["In", 0.2496, 0.7513, 0.0864], ["In", 0.5009, 0.9996, 0.0909], ["In", 0.7413, 0.2562, 0.0929], ["In", 0.4884, 0.5156, 0.0884], ["In", 0.7545, 0.7429, 0.0904], ["As", 0.1249, 0.3826, 0.0429], ["As", 0.3641, 0.1197, 0.0474], ["As", 0.1291, 0.882, 0.0385], ["As", 0.3718, 0.6389, 0.0335], ["As", 0.6216, 0.3858, 0.0469], ["As", 0.871, 0.1247, 0.054], ["As", 0.6348, 0.8779, 0.0462], ["As", 0.8842, 0.6344, 0.0412], ["In", 0.9937, 0.2428, 0.0082], ["In", 0.2201, 0.043, 0.993], ["In", 0.996, 0.7731, 0.9883], ["In", 0.2213, 0.5174, 0.9901], ["In", 0.468, 0.2774, 0.0118], ["In", 0.7709, 0.9974, 0.0039], ["In", 0.4998, 0.7983, 0.9934], ["In", 0.7813, 0.4748, 0.0046], ["O", 0.8199, 0.7415, 0.6166], ["Sc", 0.0483, 0.5912, 0.9187], ["Ti", 0.9936, 0.4561, 0.5666], ["O", 0.863, 0.3233, 0.6835], ["O", 0.0548, 0.7257, 0.666], ["O", 0.2347, 0.6525, 0.7149], ["Sc", 0.2799, 0.1502, 0.603], ["O", 0.4196, 0.1464, 0.5655], ["O", 0.8717, 0.8719, 0.5604], ["O", 0.4156, 0.5417, 0.9104], ["O", 0.4747, 0.8752, 0.8087], ["O", 0.1857, 0.2547, 0.5624], ["O", 0.5986, 0.8621, 0.5976], ["Sc", 0.762, 0.9012, 0.6039], ["Ti", 0.6327, 0.5574, 0.8285], ["Ti", 0.8204, 0.4623, 0.6949], ["Sc", 0.789, 0.9594, 0.7202], ["Ti", 0.0457, 0.0713, 0.6106], ["O", 0.5397, 0.7333, 0.5347], ["Ti", 0.8568, 0.6852, 0.5659], ["Sc", 0.4951, 0.0086, 0.5845], ["O", 0.3237, 0.319, 0.8913], ["O", 0.5318, 0.6892, 0.6537], ["Ti", 0.9525, 0.7995, 0.7728], ["O", 0.1136, 0.3485, 0.495], ["O", 0.9224, 0.1602, 0.6278], ["Sc", 0.238, 0.4481, 0.5146], ["Ti", 0.2399, 0.7672, 0.7431], ["O", 0.3215, 0.4593, 0.5659], ["Ti", 0.8875, 0.5305, 0.7972], ["O", 0.3418, 0.3238, 0.4898], ["O", 0.5256, 0.3283, 0.5562], ["O", 0.3072, 0.7768, 0.6484], ["O", 0.498, 0.2145, 0.9517], ["Sc", 0.1509, 0.6289, 0.8218], ["O", 0.7241, 0.8906, 0.8468], ["O", 0.5701, 0.1621, 0.4785], ["O", 0.1804, 0.0204, 0.5819], ["O", 0.9131, 0.5083, 0.9099], ["O", 0.6962, 0.1085, 0.9606], ["O", 0.9405, 0.9626, 0.88], ["O", 0.5715, 0.4258, 0.619], ["O", 0.1202, 0.4846, 0.7414], ["Ti", 0.9702, 0.8433, 0.523], ["O", 0.0176, 0.5341, 0.8173], ["Sc", 0.9869, 0.0247, 0.9373], ["O", 0.5299, 0.3084, 0.7533], ["Sc", 0.1137, 0.5617, 0.6878], ["O", 0.6335, 0.6018, 0.5822], ["O", 0.9369, 0.4904, 0.5105], ["O", 0.0441, 0.257, 0.7224], ["O", 0.4017, 0.7938, 0.7331], ["O", 0.1891, 0.4915, 0.9277], ["Ti", 0.8456, 0.1814, 0.5676], ["O", 0.1898, 0.8745, 0.7072], ["Sc", 0.5991, 0.157, 0.7504], ["Ti", 0.4971, 0.0754, 0.6747], ["Ti", 0.7324, 0.7083, 0.7451], ["O", 0.7847, 0.2176, 0.5189], ["Sc", 0.5843, 0.9669, 0.8399], ["O", 0.7557, 0.4957, 0.6447], ["O", 0.4554, 0.4711, 0.693], ["O", 0.0908, 0.629, 0.9755], ["O", 0.2773, 0.7305, 0.7997], ["Ti", 0.2729, 0.6781, 0.6073], ["O", 0.1007, 0.9059, 0.9251], ["O", 0.5182, 0.9669, 0.523], ["O", 0.6634, 0.8421, 0.7424], ["O", 0.7369, 0.2415, 0.7655], ["Ti", 0.2152, 0.8869, 0.5572], ["O", 0.9508, 0.3128, 0.5453], ["Sc", 0.7635, 0.11, 0.6533], ["O", 0.4586, 0.0678, 0.7289], ["Sc", 0.6708, 0.3914, 0.7676], ["O", 0.214, 0.5684, 0.633], ["Ti", 0.3503, 0.2471, 0.9375], ["Ti", 0.7196, 0.4454, 0.5953], ["O", 0.947, 0.7996, 0.8319], ["O", 0.8241, 0.3636, 0.4605], ["O", 0.5033, 0.6439, 0.8324], ["O", 0.4055, 0.7677, 0.8807], ["O", 0.9017, 0.9263, 0.9744], ["Sc", 0.5926, 0.5279, 0.6694], ["O", 0.8486, 0.3197, 0.9836], ["O", 0.8637, 0.6735, 0.7767], ["O", 0.2519, 0.523, 0.845], ["O", 0.3899, 0.056, 0.6356], ["O", 0.5434, 0.7171, 0.9436], ["Ti", 0.8298, 0.3808, 0.5111], ["O", 0.2952, 0.1139, 0.944], ["O", 0.4123, 0.6501, 0.5899], ["O", 0.7461, 0.3349, 0.9057], ["Sc", 0.8847, 0.7069, 0.6708], ["O", 0.1028, 0.9104, 0.5183], ["O", 0.858, 0.104, 0.7087], ["O", 0.6462, 0.622, 0.4642], ["O", 0.9419, 0.5566, 0.6872], ["O", 0.4898, 0.2347, 0.6767], ["Ti", 0.4353, 0.8385, 0.5202], ["Ti", 0.5522, 0.0713, 0.9418], ["Ti", 0.6356, 0.606, 0.5172], ["O", 0.0741, 0.1191, 0.977], ["O", 0.8862, 0.9427, 0.781], ["O", 0.6742, 0.4416, 0.7108], ["O", 0.046, 0.9455, 0.6407], ["O", 0.2813, 0.7757, 0.5221], ["O", 0.5049, 0.9093, 0.6793], ["Ti", 0.7692, 0.4877, 0.9041], ["O", 0.7201, 0.5204, 0.952], ["Ti", 0.1601, 0.3536, 0.7255], ["O", 0.09, 0.7561, 0.7683], ["Sc", 0.4617, 0.2352, 0.5164], ["Sc", 0.5155, 0.923, 0.7502], ["O", 0.6449, 0.5856, 0.884], ["O", 0.301, 0.3105, 0.7334], ["Ti", 0.5503, 0.7191, 0.5945], ["O", 0.9871, 0.1132, 0.5568], ["Ti", 0.7873, 0.2362, 0.9422], ["O", 0.6071, 0.0329, 0.7876], ["Sc", 0.0158, 0.2781, 0.6583], ["O", 0.7898, 0.5111, 0.8365], ["O", 0.8499, 0.4325, 0.7553], ["O", 0.1278, 0.5015, 0.5591], ["Ti", 0.2971, 0.4671, 0.8908], ["Ti", 0.0286, 0.8218, 0.8905], ["O", 0.7664, 0.6993, 0.522], ["O", 0.4083, 0.8533, 0.4681], ["Sc", 0.4756, 0.4811, 0.5678], ["O", 0.9864, 0.7023, 0.5402], ["O", 0.3324, 0.3444, 0.9788], ["O", 0.1171, 0.1343, 0.4832], ["O", 0.7392, 0.6455, 0.6977], ["O", 0.5899, 0.1115, 0.6259], ["O", 0.8755, 0.8065, 0.7213], ["O", 0.0337, 0.3838, 0.6125], ["Ti", 0.8619, 0.9213, 0.8363], ["O", 0.1869, 0.5708, 0.4776], ["O", 0.112, 0.699, 0.8743], ["Ti", 0.1415, 0.8403, 0.6576], ["O", 0.4988, 0.9604, 0.9695], ["O", 0.6527, 0.0745, 0.701], ["O", 0.1674, 0.7894, 0.5952], ["O", 0.5554, 0.0474, 0.89], ["O", 0.9085, 0.8663, 0.4747], ["O", 0.713, 0.4665, 0.5333], ["O", 0.8984, 0.1621, 0.9257], ["O", 0.7871, 0.9487, 0.6589], ["O", 0.7715, 0.3101, 0.5934], ["O", 0.1518, 0.3931, 0.6728], ["Sc", 0.8811, 0.2413, 0.7366], ["Sc", 0.211, 0.4033, 0.6082], ["Ti", 0.0806, 0.2271, 0.5274], ["O", 0.6651, 0.6023, 0.7748], ["Ti", 0.4059, 0.7536, 0.8285], ["Ti", 0.4353, 0.7845, 0.6797], ["O", 0.3378, 0.2969, 0.6211], ["O", 0.9571, 0.7395, 0.926], ["O", 0.5909, 0.4272, 0.819], ["O", 0.132, 0.167, 0.6366], ["Sc", 0.4991, 0.2612, 0.613], ["O", 0.87, 0.5402, 0.5831], ["Ti", 0.5063, 0.6533, 0.8991], ["O", 0.7704, 0.0668, 0.5881], ["O", 0.3672, 0.9017, 0.5691], ["O", 0.5027, 0.525, 0.5104], ["Ti", 0.4352, 0.3376, 0.7129]]}, "definitions": "The barrier for holes is the channel's valence edge less the insulator's, and that for electrons is the insulator's conduction edge less the channel's. By our own rule, the glass's valence edge passes over one filled level for every 20 anions, which in oxides usually puts it 0.2 to 0.7 eV under the highest, and with nitrogen can put it further. Its conduction edge passes over up to as many empty levels that are spread over fewer than ten atoms.", "run_times": ["r²SCAN and HSE06 on the channel's crystal in our DFT code (8 atoms): 52 s on 16 vCPUs (AMD EPYC).", "melt, quench and vibrations of the glass with PET-MAD, 6 runs (112 atoms): 1,436 to 2,249 s each on 4 vCPUs (AMD EPYC, Intel Xeon).", "r²SCAN relaxation of the glass in our DFT code, 6 runs (112 atoms): 162 to 376 s each on 16 vCPUs (AMD EPYC, Intel Xeon).", "levels of the glass in our DFT code, once with HSE06 and twice with dielectric-dependent PBE0, 6 runs (112 atoms): 349 to 673 s each on 16 vCPUs (AMD EPYC, Intel Xeon).", "melt and quench of the insulator on the channel with PET-MAD, 10 runs (254 atoms): 807 to 1,622 s each on 16 vCPUs (AMD EPYC, Intel Xeon).", "r²SCAN relaxation of the stack in our DFT code, 10 runs (254 atoms): 302 to 685 s each on 16 vCPUs (AMD EPYC, Intel Xeon)."]}